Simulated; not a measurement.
{"formula": "SrAgScSe3", "space_group": "P2_1/m", "property": "spin–orbit splittings at the band edges", "method": {"name": "r²SCAN with spin–orbit coupling", "program": "dft", "known_error": "In our tests on 11 semiconductors with no atom heavier than tellurium, r²SCAN's split-off energies were typically 5% under the measured ones (in Carrier and Wei, arXiv:cond-mat/0403409), while its gaps are usually too narrow, and its spin splittings have had only one test against measurement (Sakano et al., arXiv:1205.3005)."}, "notes": ["The bands, and so the gap, were made self-consistent with spin–orbit coupling, with no atom moved.", "The crystal has an inversion, which with time reversal keeps every level twofold, so no band's spins are split.", "Coordinates of k are in the reciprocal axes of the conventional cell.", "The remaining notes are on the crystal's structure and ground state.", "r²SCAN puts Cu's and Ag's filled d levels too high, so such a compound's gap is typically 0.6 to 1.1 eV too narrow, and can close."], "structure": {"cell": {"a": 8.125, "b": 4.069, "c": 9.232, "beta": 105.75}, "sites": [["Ag", "2e", 0.0919, 0.25, 0.089], ["Sr", "2e", 0.212, 0.25, 0.7521], ["Sc", "2e", 0.6774, 0.25, 0.6604], ["Se", "2e", 0.1021, 0.25, 0.3728], ["Se", "2e", 0.5551, 0.25, 0.3545], ["Se", "2e", 0.7231, 0.25, 0.9675]], "relaxed_in": "r²SCAN", "starting_structure": "a calculated one from the Alexandria database"}, "values": {"r²SCAN_gap_without_the_coupling_eV": 0.91, "r²SCAN_gap_with_the_coupling_eV": 0.88, "valence_top_at": "Γ", "conduction_bottom_at": "zone-boundary point k = (0, 0, 0.5)", "valence_spin_splitting_meV": 0, "valence_spin_splitting_coefficient_α_eV_Å": 0, "conduction_spin_splitting_meV": 0, "conduction_spin_splitting_coefficient_α_eV_Å": 0}, "ground_state": {"method": "r²SCAN", "program": "dft", "energy_above_hull_meV_per_atom": 18, "magnetic_order": "none"}, "notes_on_the_results": {"notes": ["Without the coupling, neither edge is a threefold level that lies clear of the other bands, so no split-off energy is given."]}, "run_times": {"this_property": ["r²SCAN+SOC single point with band energies (12 atoms, 48 k-points, with a search for the band edges over many further k-points): 19 s on 16 vCPUs (AMD EPYC)."]}}